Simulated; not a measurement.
{"subject": "A step of wet etching: the Si–N bond of Si(NHSiH₃)₂(OH)–NHSiH₃, attacked in water by water, helped by NH₄⁺, with 3 further water molecules", "context": "The cluster is a free molecule that stands for one site of silicon nitride, with no lattice to hold it. The etchant is met in ammonium salts. Clusters and etchants are crossed systematically, so this needn't be a workable etch, and one step's rate isn't a film's etch rate.", "cluster_smiles": "O[Si:1](N[SiH3])(N[SiH3])[NH:2][SiH3]", "etchant_smiles": "[OH2:3].[NH4+]", "numbered_atoms": "1 is the centre, 2 leaves it, and 3 or an atom like it attacks. Protons on N, O, S and halogens are free to move, so the names are of the starting forms.", "total_charge": 1, "method": {"search": "A learned potential (OrbMol-v2), with a correction for the solvent that we fitted to DFT, searched at random for the complexes, intermediates and saddles, with protons passing directly or by way of the other molecules. It kept only paths on which the named etchant breaks the named bond, though a water may bind the centre too, and which leave the cluster's other bonds whole. So an attack by another of the molecules, on another bond or on a capping group may be faster. Most of that search ran on a quicker network that we taught to copy the potential, which then refined the lowest. All structures are closed shells, so no path by way of radicals, or of the solid's own electrons and holes, was searched.", "structures_and_vibrations": "B3LYP-D4 in PySCF, in a C-PCM continuum of water with SMD's radii (but at least 2 Å for metals), then converged the lowest candidates, followed each saddle downhill to both its ends by relaxations in short steps, and gave the vibrations, by differences of its forces. Its basis is def2-SVP on H to F, and def2-TZVP on heavier atoms without the main groups' f functions, with diffuse functions on N, chalcogens and halogens. Every structure, vibration and energy here is from DFT or beyond. ", "energies": "Final energies are single points by PySCF, in the def2-TZVPD basis with density fitting, in SMD's continuum of water at 25 °C, with SMD18's radii for Br and I and at least 2 Å for each metal. Elements past Kr have def2's scalar-relativistic core potentials, and there is no other relativity, no spin–orbit coupling and no counterpoise correction. The second continuum is C-PCM, with 1.2 times the van der Waals radii (1.32 Å for H, and at least 2.4 Å for metals) and no surface tensions. The values in a vacuum are on the same structures. There most ions with two or more negative charges don't bind their last electrons, which only the basis holds in. CCSD(T) is a composite estimate of its basis limit in a vacuum, with ωB97M-V's solvation energy added: Hartree–Fock in quadruple zeta, MP2's correlation extrapolated from triple and quadruple zeta (both by PySCF), and Psi4's DLPNO-CCSD(T) less its local MP2 in triple zeta, with its normal cut-offs, but for a tight one on pairs and looser ones on triples. The bases are jun-cc-pV(n+d)Z for H, B to F and Al to Cl, cc-pwCVnZ for the d block, and aug-cc-pwCVnZ less its highest diffuse shell for the heavier p block, with core potentials from Cu on. The d block's outer cores and the heavier p block's d shells are correlated, and other cores are frozen. On 14 small reactions of ours, the local approximation was 0.014 eV (0.6% of their mean size) from canonical CCSD(T) on average, and at most 0.04 eV (3%), and bound every complex a little too weakly.", "charges_and_bond_orders": "Charges, Wiberg's bond orders (both in intrinsic atomic orbitals) and frontier levels are ωB97M-V's in SMD. Atoms are numbered by their lines in that point's own structure, and angles are in degrees.", "free_energies": "A free energy adds to each method's energy the zero-point and thermal terms of a rigid rotor and harmonic oscillator, with Grimme's free-rotor entropy for soft modes, at 1 mol/L. Each state is the lowest arrangement that was found for it, with no symmetry number or entropy of conformers, so values are for one bond. Changes of conformer and of hydrogen bonds, the moves of protons away from an intermediate's centre or within the reactants' and products' complexes, and a metal's uptake of water are all taken to be fast.", "barriers_and_rates": "The barrier is the largest rise in free energy along the path, from the separate reactants, their complex, or any intermediate that is reached before that rise's top. B3LYP-D4, with estimated thermal terms, judges which minima off the path are so reached. But where such a minimum seemed deep enough to raise the barrier, and its way in lay within about 30 kJ/mol of that top, ωB97M-V at 25 °C settles it for all methods. Every method's barrier is along the path that is lowest by ωB97M-V, which needn't be its own lowest. Rates are Eyring's, with no tunnelling or recrossing. The continuum is that of pure water at 25 °C at every temperature, which is a rough stand-in for a hot or concentrated bath, and its own entropy is counted in the energy. Bringing molecules together costs a gas's entropy here, so a barrier from the separate reactants probably grows too fast with temperature, by roughly 15 kJ/mol in 100 K, and these rates give no reliable activation energy."}, "known_errors": "These calculations missed their check against measurements, in every method. On 31 measured rates of molecules in water, ωB97M-V's barriers are 13 kJ/mol (17%) off on average, which is over a hundredfold in rate. It orders 49 of 53 clearly different pairs of molecules' rates rightly, but its differences are about as far off as the measured ones are large. Against 19 etch rates of Si, Ge and their compounds, each taken as one site's barrier, it's 27 kJ/mol (30%) off, and orders only 16 of 21 clear pairs rightly, so it doesn't predict selectivities. Its 22 activation energies are 30 kJ/mol (51%) too low on average. No molecule tested an oxidation, fluoride's attack on Si, or any bond of Si or Ge but Si–O, and nothing tested HfO₂, ZrO₂, a low-k film or any III–V compound but AlN. For Si–N bonds, ωB97M-V's barriers are 38 kJ/mol (40%) too low on average against six etch rates of silicon nitride, and they wrongly make it faster than silica in dilute HF. Water's own path also runs in such a bath, so a barrier above water's doesn't mean that this etchant slows the step. In our own tests, three new searches in place of the one, with an earlier and less thorough way of following them up, moved 102 barriers by 4 kJ/mol (6%) on average, 13 of them by over 10, and by at most 26. Converging and vibrating the structures again in a triple-zeta basis on every atom moved 21 smaller cases' barriers by 1.2 kJ/mol (1.4%) on average, and by at most 4. The forces leave out the grid's response. Adding it, on a finer grid, moved 34 structures' free energies by 0.3 kJ/mol on average (0.4% of a typical barrier), and by at most 3.", "separate_reactants": {"about": "The zero of every level is the cluster alone at 1 mol/L, and the etchant together with its waters at 1 mol/L, each in the continuum. The etchant's waters are arranged as in a further search, for forms with fewer hydrogen bonds, whose softer vibrations lower the free energy. ", "cluster": {"centre": "Si2", "centre's_charge": 1.81, "centre's_neighbours": [{"atoms": "Si2–N7", "group": "NH(Si), which leaves", "length_ang": 1.717, "bond_order": 0.75, "charge": -1.2, "hydrogen_bonds_accepted": 0}, {"atoms": "Si2–O1", "group": "OH", "length_ang": 1.654, "bond_order": 0.74, "charge": -0.91, "hydrogen_bonds_accepted": 0, "angle_from_the_leaving_atom": 113}, {"atoms": "Si2–N3", "group": "NH(Si)", "length_ang": 1.715, "bond_order": 0.76, "charge": -1.2, "hydrogen_bonds_accepted": 0, "angle_from_the_leaving_atom": 108}, {"atoms": "Si2–N5", "group": "NH(Si)", "length_ang": 1.712, "bond_order": 0.77, "charge": -1.2, "hydrogen_bonds_accepted": 0, "angle_from_the_leaving_atom": 109}], "highest_filled_eV": -9.811, "lowest_empty_eV": 0.802}, "etchant_with_its_waters": {"molecules": "NH₄⁺ + 4 H₂O", "highest_filled_eV": -11.827, "imaginary_modes_counted_as_real_per_cm": ["42i", "26i", "24i"]}}, "mechanism": "associative: the centre takes a new group, and the bond breaks afterwards", "lowest_path_found": [{"point": "the reactants' complex", "molecules": "Si₄H₁₃N₃O + NH₄⁺ + 4 H₂O", "free_energy_at_25_C_kJ_per_mol": {"ωB97M-V": 33.0, "PBE0-D3(BJ)": 23.7, "r²SCAN-D4": 20.7, "LC-ωPBE-D3(BJ)": 35.8, "ωB97M-V in C-PCM": 34.5}, "energy_without_thermal_terms_by_ωB97M-V_kJ_per_mol": -61.9, "centre": "Si2", "centre's_charge": 1.78, "centre's_neighbours": [{"atoms": "Si2–N7", "group": "NH(Si), which leaves", "length_ang": 1.714, "bond_order": 0.77, "charge": -1.19, "hydrogen_bonds_accepted": 0}, {"atoms": "Si2–O1", "group": "OH", "length_ang": 1.649, "bond_order": 0.74, "charge": -0.89, "hydrogen_bonds_accepted": 1, "angle_from_the_leaving_atom": 102}, {"atoms": "Si2–N3", "group": "NH(Si)", "length_ang": 1.71, "bond_order": 0.78, "charge": -1.2, "hydrogen_bonds_accepted": 0, "angle_from_the_leaving_atom": 108}, {"atoms": "Si2–N5", "group": "NH(Si)", "length_ang": 1.736, "bond_order": 0.74, "charge": -1.17, "hydrogen_bonds_accepted": 1, "angle_from_the_leaving_atom": 116}]}, {"point": "saddle 1", "what": "Between the two ends of its descents, Si2–O13 forms and H38 moves from O13 to N10.", "unstable_mode_per_cm": "86i", "that_mode_mostly_changes": ["Si2–O13"], "free_energy_at_25_C_kJ_per_mol": {"ωB97M-V": 93.4, "PBE0-D3(BJ)": 94.3, "r²SCAN-D4": 88.7, "LC-ωPBE-D3(BJ)": 98.2, "ωB97M-V in C-PCM": 96.9}, "energy_without_thermal_terms_by_ωB97M-V_kJ_per_mol": 8.3, "centre": "Si2", "centre's_charge": 1.78, "centre's_neighbours": [{"atoms": "Si2–N7", "group": "NH(Si), which leaves", "length_ang": 1.71, "bond_order": 0.77, "charge": -1.2, "hydrogen_bonds_accepted": 0}, {"atoms": "Si2–O1", "group": "OH", "length_ang": 1.648, "bond_order": 0.76, "charge": -0.88, "hydrogen_bonds_accepted": 0, "angle_from_the_leaving_atom": 115}, {"atoms": "Si2–N3", "group": "NH₂(Si)", "length_ang": 1.877, "bond_order": 0.52, "charge": -0.95, "hydrogen_bonds_accepted": 0, "angle_from_the_leaving_atom": 102}, {"atoms": "Si2–N5", "group": "NH(Si)", "length_ang": 1.701, "bond_order": 0.83, "charge": -1.17, "hydrogen_bonds_accepted": 0, "angle_from_the_leaving_atom": 116}, {"atoms": "Si2–O13", "group": "OH₂", "length_ang": 2.357, "bond_order": 0.18, "charge": -0.74, "hydrogen_bonds_accepted": 0, "angle_from_the_leaving_atom": 86}], "other_changing_bonds": [{"atoms": "O13–H38", "length_ang": 1.022, "bond_order": 0.67}]}, {"point": "intermediate 1", "what": "an adduct", "molecules": "Si₄H₁₅N₃O₂ + NH₄⁺ + 3 H₂O", "free_energy_at_25_C_kJ_per_mol": {"ωB97M-V": 47.3, "PBE0-D3(BJ)": 47.8, "r²SCAN-D4": 35.6, "LC-ωPBE-D3(BJ)": 50.8, "ωB97M-V in C-PCM": 52.4}, "energy_without_thermal_terms_by_ωB97M-V_kJ_per_mol": -59.4, "note": "It's the same molecule as intermediate 2, but for its conformer and any protons away from the centre, with a like group named as the one that leaves. So no saddle need be crossed between them.", "centre": "Si2", "centre's_charge": 1.75, "centre's_neighbours": [{"atoms": "Si2–N7", "group": "NH(Si), which leaves", "length_ang": 1.733, "bond_order": 0.76, "charge": -1.17, "hydrogen_bonds_accepted": 0}, {"atoms": "Si2–O1", "group": "OH", "length_ang": 1.687, "bond_order": 0.66, "charge": -0.89, "hydrogen_bonds_accepted": 1, "angle_from_the_leaving_atom": 119}, {"atoms": "Si2–N3", "group": "NH₂(Si)", "length_ang": 2.161, "bond_order": 0.32, "charge": -0.94, "hydrogen_bonds_accepted": 0, "angle_from_the_leaving_atom": 87}, {"atoms": "Si2–N5", "group": "NH(Si)", "length_ang": 1.732, "bond_order": 0.77, "charge": -1.17, "hydrogen_bonds_accepted": 0, "angle_from_the_leaving_atom": 123}, {"atoms": "Si2–O13", "group": "OH", "length_ang": 1.743, "bond_order": 0.57, "charge": -0.88, "hydrogen_bonds_accepted": 1, "angle_from_the_leaving_atom": 93}]}, {"point": "intermediate 2", "what": "an adduct", "molecules": "Si₄H₁₅N₃O₂ + NH₄⁺ + 3 H₂O", "free_energy_at_25_C_kJ_per_mol": {"ωB97M-V": 45.1, "PBE0-D3(BJ)": 43.2, "r²SCAN-D4": 32.8, "LC-ωPBE-D3(BJ)": 48.2, "ωB97M-V in C-PCM": 46.6}, "energy_without_thermal_terms_by_ωB97M-V_kJ_per_mol": -60.5, "note": "It's the same molecule as intermediate 1, but for its conformer and any protons away from the centre, with a like group named as the one that leaves. So no saddle need be crossed between them.", "centre": "Si2", "centre's_charge": 1.76, "centre's_neighbours": [{"atoms": "Si2–N7", "group": "NH₂(Si), which leaves", "length_ang": 2.13, "bond_order": 0.34, "charge": -0.94, "hydrogen_bonds_accepted": 0}, {"atoms": "Si2–O1", "group": "OH", "length_ang": 1.678, "bond_order": 0.67, "charge": -0.88, "hydrogen_bonds_accepted": 1, "angle_from_the_leaving_atom": 82}, {"atoms": "Si2–N3", "group": "NH(Si)", "length_ang": 1.736, "bond_order": 0.75, "charge": -1.18, "hydrogen_bonds_accepted": 0, "angle_from_the_leaving_atom": 88}, {"atoms": "Si2–N5", "group": "NH(Si)", "length_ang": 1.734, "bond_order": 0.76, "charge": -1.18, "hydrogen_bonds_accepted": 0, "angle_from_the_leaving_atom": 87}, {"atoms": "Si2–O13", "group": "OH", "length_ang": 1.753, "bond_order": 0.56, "charge": -0.87, "hydrogen_bonds_accepted": 1, "angle_from_the_leaving_atom": 174}]}, {"point": "saddle 2", "what": "Between the two ends of its descents, Si2–N7 breaks.", "unstable_mode_per_cm": "117i", "that_mode_mostly_changes": ["Si2–N7"], "free_energy_at_25_C_kJ_per_mol": {"ωB97M-V": 44.6, "PBE0-D3(BJ)": 44.2, "r²SCAN-D4": 33.3, "LC-ωPBE-D3(BJ)": 50.2, "ωB97M-V in C-PCM": 45.2}, "energy_without_thermal_terms_by_ωB97M-V_kJ_per_mol": -55.8, "note": "By ωB97M-V, with the thermal terms, it lies under a neighbouring minimum, and so is no barrier from that side.", "centre": "Si2", "centre's_charge": 1.79, "centre's_neighbours": [{"atoms": "Si2–N7", "group": "NH₂(Si), which leaves", "length_ang": 2.442, "bond_order": 0.2, "charge": -0.98, "hydrogen_bonds_accepted": 0}, {"atoms": "Si2–O1", "group": "OH", "length_ang": 1.66, "bond_order": 0.69, "charge": -0.88, "hydrogen_bonds_accepted": 1, "angle_from_the_leaving_atom": 78}, {"atoms": "Si2–N3", "group": "NH(Si)", "length_ang": 1.722, "bond_order": 0.77, "charge": -1.18, "hydrogen_bonds_accepted": 0, "angle_from_the_leaving_atom": 84}, {"atoms": "Si2–N5", "group": "NH(Si)", "length_ang": 1.721, "bond_order": 0.78, "charge": -1.18, "hydrogen_bonds_accepted": 0, "angle_from_the_leaving_atom": 83}, {"atoms": "Si2–O13", "group": "OH", "length_ang": 1.717, "bond_order": 0.61, "charge": -0.88, "hydrogen_bonds_accepted": 1, "angle_from_the_leaving_atom": 175}]}, {"point": "the products' complex", "molecules": "Si₃H₁₀N₂O₂ + SiH₅N + NH₄⁺ + 3 H₂O", "free_energy_at_25_C_kJ_per_mol": {"ωB97M-V": 1.3, "PBE0-D3(BJ)": -7.1, "r²SCAN-D4": -13.6, "LC-ωPBE-D3(BJ)": 3.3, "ωB97M-V in C-PCM": 3.5}, "energy_without_thermal_terms_by_ωB97M-V_kJ_per_mol": -89.1, "centre": "Si2", "centre's_charge": 1.82, "centre's_neighbours": [{"atoms": "Si2–N7", "group": "NH₂(Si), which leaves", "length_ang": 3.782, "bond_order": 0, "charge": -0.99, "hydrogen_bonds_accepted": 1}, {"atoms": "Si2–O1", "group": "OH", "length_ang": 1.647, "bond_order": 0.73, "charge": -0.91, "hydrogen_bonds_accepted": 1}, {"atoms": "Si2–N3", "group": "NH(Si)", "length_ang": 1.71, "bond_order": 0.79, "charge": -1.19, "hydrogen_bonds_accepted": 0}, {"atoms": "Si2–N5", "group": "NH(Si)", "length_ang": 1.711, "bond_order": 0.78, "charge": -1.2, "hydrogen_bonds_accepted": 0}, {"atoms": "Si2–O13", "group": "OH", "length_ang": 1.654, "bond_order": 0.73, "charge": -0.89, "hydrogen_bonds_accepted": 1}]}], "barrier": {"at_25_C_kJ_per_mol": {"ωB97M-V": 93.4, "PBE0-D3(BJ)": 94.3, "r²SCAN-D4": 88.7, "LC-ωPBE-D3(BJ)": 98.2, "ωB97M-V in C-PCM": 96.9}, "range_over_the_methods_kJ_per_mol": 9.5, "that_range_as_percent_of_ωB97M-V's_barrier": 10, "by_ωB97M-V_it_runs": "from the separate reactants to saddle 1", "its_parts_by_ωB97M-V_kJ_per_mol": {"energy_in_a_vacuum": -41.7, "the_continuum": 49.9, "zero_point_energy": 17.6, "thermal_enthalpy": -8.8, "minus_T_times_entropy": 76.3}, "the_same_rise_by_the_structures'_B3LYP-D4_kJ_per_mol": 100.6}, "rates": [{"celsius": 25, "barrier_by_ωB97M-V_kJ_per_mol": 93.4, "log10_of_the_rate_per_second_with_1_mol_per_L_of_etchant": {"ωB97M-V": -3.6, "PBE0-D3(BJ)": -3.7, "r²SCAN-D4": -2.7, "LC-ωPBE-D3(BJ)": -4.4, "ωB97M-V in C-PCM": -4.2}, "log10_of_the_dilute_rate_constant_from_the_separate_reactants_by_ωB97M-V_L_per_mol_s": -3.6}, {"celsius": 80, "barrier_by_ωB97M-V_kJ_per_mol": 107.0, "log10_of_the_rate_per_second_with_1_mol_per_L_of_etchant": {"ωB97M-V": -3.0, "PBE0-D3(BJ)": -3.1, "r²SCAN-D4": -2.3, "LC-ωPBE-D3(BJ)": -3.7, "ωB97M-V in C-PCM": -3.5}}], "another_path": {"mechanism": "associative: the centre takes a new group, and the bond breaks afterwards", "points": ["the reactants' complex", {"point": "saddle 3", "what": "Between the two ends of its descents, Si2–O13 forms and H37 moves from O13 to N10.", "unstable_mode_per_cm": "66i", "that_mode_mostly_changes": ["Si2–O13"], "free_energy_at_25_C_kJ_per_mol": {"ωB97M-V": 101.7, "PBE0-D3(BJ)": 102.3, "r²SCAN-D4": 96.8, "LC-ωPBE-D3(BJ)": 105.9, "ωB97M-V in C-PCM": 104.2}, "energy_without_thermal_terms_by_ωB97M-V_kJ_per_mol": 10.1, "centre": "Si2", "centre's_charge": 1.78, "centre's_neighbours": [{"atoms": "Si2–N7", "group": "NH₂(Si), which leaves", "length_ang": 1.874, "bond_order": 0.53, "charge": -0.94, "hydrogen_bonds_accepted": 0}, {"atoms": "Si2–O1", "group": "OH", "length_ang": 1.654, "bond_order": 0.74, "charge": -0.86, "hydrogen_bonds_accepted": 1, "angle_from_the_leaving_atom": 94}, {"atoms": "Si2–N3", "group": "NH(Si)", "length_ang": 1.704, "bond_order": 0.79, "charge": -1.19, "hydrogen_bonds_accepted": 0, "angle_from_the_leaving_atom": 102}, {"atoms": "Si2–N5", "group": "NH(Si)", "length_ang": 1.691, "bond_order": 0.84, "charge": -1.18, "hydrogen_bonds_accepted": 0, "angle_from_the_leaving_atom": 100}, {"atoms": "Si2–O13", "group": "OH₂", "length_ang": 2.488, "bond_order": 0.14, "charge": -0.75, "hydrogen_bonds_accepted": 0, "angle_from_the_leaving_atom": 171}]}, "intermediate 2", "saddle 2", "the products' complex"], "barrier_at_25_C_kJ_per_mol": {"ωB97M-V": 101.7, "PBE0-D3(BJ)": 102.3, "r²SCAN-D4": 96.8, "LC-ωPBE-D3(BJ)": 105.9, "ωB97M-V in C-PCM": 104.2}}, "net_reaction": {"about": "That bond's reaction with the neutral reagent, between separate molecules in the continuum with no explicit water, each at 1 mol/L but for water, which is pure. Against eight measured equilibria, ωB97M-V's net reactions are 28 kJ/mol (109%) too favourable for the four in which HF replaces a borate's OH, and 6 (47%) off on average for the rest.", "smiles": "O + O[Si](N[SiH3])(N[SiH3])N[SiH3] >> N[SiH3] + O[Si](O)(N[SiH3])N[SiH3]", "free_energy_at_25_C_kJ_per_mol": {"ωB97M-V": -36.5, "PBE0-D3(BJ)": -31.5, "r²SCAN-D4": -39.7, "LC-ωPBE-D3(BJ)": -28.9, "CCSD(T)": -36.4, "ωB97M-V in C-PCM": -41.7}, "energy_without_thermal_terms_by_ωB97M-V_kJ_per_mol": -18.3}, "other_saddles_or_held_points": {"about": "These are the structures' own B3LYP-D4 energies, with no thermal terms, above the reactants' complex. None is on the paths above.", "list": [{"between": ["intermediate 2", "an adduct"], "is_a_saddle": true, "energy_kJ_per_mol": 74.4, "changing_bonds_ang": ["O–H 1.20", "N–H 1.48", "O–H 1.09", "O–H 1.21"]}, {"between": ["the reactants' complex", "an adduct"], "is_a_saddle": true, "energy_kJ_per_mol": 78.5, "changing_bonds_ang": ["Si–O 2.61"]}]}, "starts_in_the_search": 9425, "series": ["Si(OH)–NHSiH₃, with NHSiH₃ or OSiH₃ on the centre, in which what changes is the number of OSiH₃ groups on the centre", "Si(OH)–NHSiH₃, with OH or NHSiH₃ on the centre, in which what changes is the number of NHSiH₃ groups on the centre", "Si(NHSiH₃)₂(OH)–NHSiH₃ with each etchant"], "structures_ang": {"the separate cluster": ["O -1.642 1.956 1.097", "Si -0.668 0.777 0.466", "N 0.678 0.468 1.483", "Si 1.317 -1.089 1.892", "N -0.124 1.355 -1.051", "Si 1.510 1.366 -1.620", "N -1.495 -0.709 0.227", "Si -1.572 -1.609 -1.249", "H -2.091 1.777 1.937", "H 1.152 1.270 1.901", "H 2.598 -0.873 2.610", "H 1.571 -1.911 0.683", "H 0.411 -1.870 2.775", "H -0.816 1.770 -1.677", "H 2.138 0.027 -1.495", "H 1.485 1.760 -3.050", "H 2.373 2.328 -0.883", "H -2.014 -1.101 1.014", "H -2.256 -2.893 -0.956", "H -2.333 -0.905 -2.315", "H -0.219 -1.894 -1.790"], "the reactants' complex": ["O -0.058 0.548 1.516", "Si -0.370 -0.842 0.686", "N -0.890 -0.643 -0.931", "Si -2.522 -0.641 -1.499", "N 1.070 -1.805 0.587", "Si 1.163 -3.207 -0.457", "N -1.672 -1.514 1.576", "Si -2.424 -0.907 3.012", "O 1.275 0.685 -2.621", "N 0.517 2.967 -1.099", "O 3.023 -0.053 -0.613", "O -1.738 2.624 0.625", "O 2.192 1.966 0.991", "H 0.786 1.049 1.374", "H -0.193 -0.325 -1.612", "H -3.181 -1.957 -1.303", "H -2.493 -0.329 -2.950", "H -3.370 0.376 -0.817", "H 1.548 -1.936 1.483", "H 2.288 -4.047 0.020", "H 1.418 -2.788 -1.855", "H -0.087 -4.010 -0.435", "H -2.022 -2.417 1.255", "H -1.484 -0.826 4.161", "H -2.989 0.451 2.808", "H -3.524 -1.838 3.366", "H 0.683 2.195 -1.780", "H 1.631 0.707 -3.521", "H 3.893 -0.473 -0.693", "H -0.422 2.880 -0.655", "H 0.605 3.875 -1.564", "H 1.226 2.876 -0.347", "H -2.557 2.229 0.288", "H 2.433 -0.722 -0.183", "H -1.255 1.878 1.044", "H 2.021 0.400 -2.043", "H 2.710 1.301 0.476", "H 2.766 2.272 1.709"], "saddle 1": ["O -1.821 -0.778 -0.992", "Si -0.303 -0.539 -0.395", "N -0.031 0.948 -1.508", "Si -0.454 0.778 -3.258", "N 0.052 0.212 1.089", "Si 0.201 -0.394 2.709", "N 0.872 -1.636 -0.978", "Si 2.446 -1.993 -0.358", "O -1.281 3.223 -0.286", "N -3.460 -2.523 1.959", "O 1.156 3.196 0.950", "O 2.642 1.990 -1.054", "O -0.939 -2.267 1.077", "H -2.297 -1.555 -0.667", "H -0.568 1.763 -1.126", "H -0.169 -0.607 -3.678", "H -1.881 1.119 -3.400", "H 0.397 1.737 -3.993", "H 0.306 1.201 1.028", "H 0.782 0.745 3.475", "H 1.138 -1.533 2.840", "H -1.085 -0.736 3.362", "H 0.566 -2.235 -1.747", "H 3.025 -0.770 0.249", "H 2.445 -3.059 0.680", "H 3.306 -2.453 -1.477", "H -0.429 3.372 0.191", "H 0.963 1.242 -1.419", "H 3.074 2.514 -1.747", "H -3.536 -3.063 2.824", "H -4.092 -2.960 1.284", "H 1.575 3.966 1.363", "H -3.841 -1.594 2.159", "H -1.370 3.977 -0.888", "H 1.788 2.878 0.266", "H 3.320 1.368 -0.746", "H -0.603 -3.132 0.801", "H -1.894 -2.403 1.412"], "intermediate 1": ["O -1.016 0.772 -1.106", "Si 0.443 0.680 -0.266", "N 0.822 2.512 -1.348", "Si 0.287 2.445 -3.054", "N 0.561 1.631 1.177", "Si 0.403 1.044 2.792", "N 1.827 0.022 -1.076", "Si 2.135 -1.651 -1.361", "O -2.620 -1.397 0.914", "N 1.167 -2.657 2.233", "O -2.135 -1.661 -1.792", "O -3.144 1.277 0.581", "O 0.107 -0.815 0.563", "H -1.392 -0.094 -1.396", "H 0.296 3.251 -0.867", "H 0.475 1.086 -3.596", "H -1.121 2.883 -3.123", "H 1.129 3.388 -3.833", "H 0.797 2.619 1.113", "H -0.914 0.417 3.072", "H 0.550 2.219 3.692", "H 1.449 0.059 3.177", "H 2.471 0.650 -1.551", "H 3.217 -1.726 -2.380", "H 2.609 -2.399 -0.167", "H 0.950 -2.376 -1.891", "H -3.017 -1.868 1.661", "H 1.806 2.786 -1.257", "H -2.399 -1.796 -0.855", "H 0.590 -2.674 3.081", "H 2.137 -2.450 2.495", "H -1.388 -2.264 -1.929", "H 1.132 -3.580 1.786", "H -2.956 -0.468 0.951", "H -2.856 1.832 1.321", "H -2.371 1.248 -0.033", "H 0.805 -1.913 1.563", "H -0.838 -1.032 0.709"], "intermediate 2": ["O 0.364 -0.708 0.619", "Si 0.740 0.884 0.245", "N 2.345 1.256 -0.304", "Si 2.999 0.934 -1.869", "N -0.344 2.121 0.795", "Si -1.783 2.671 0.016", "N 1.526 0.840 2.225", "Si 2.397 -0.680 2.606", "O -2.656 -2.541 -0.295", "N -2.236 -0.516 -2.236", "O -0.012 -2.784 -1.107", "O -1.902 -1.269 1.990", "O 0.051 0.758 -1.362", "H 0.259 -1.356 -0.119", "H 3.035 1.577 0.372", "H 2.386 1.766 -2.940", "H 2.841 -0.486 -2.283", "H 4.450 1.247 -1.817", "H -0.185 2.541 1.708", "H -1.531 3.290 -1.312", "H -2.396 3.699 0.897", "H -2.784 1.592 -0.195", "H 2.100 1.670 2.409", "H 3.119 -1.167 1.416", "H 1.426 -1.663 3.120", "H 3.386 -0.371 3.670", "H -0.968 -2.889 -0.903", "H -3.402 -3.154 -0.207", "H -2.498 -2.153 0.605", "H -2.524 -1.243 -1.545", "H -2.062 -0.962 -3.142", "H -2.985 0.176 -2.344", "H 0.025 -2.617 -2.061", "H 0.724 0.929 2.859", "H -1.029 -1.033 1.583", "H -1.685 -1.848 2.737", "H -1.357 -0.041 -1.899", "H 0.165 1.529 -1.936"], "saddle 2": ["O 0.337 -0.659 0.542", "Si 0.690 0.895 0.076", "N 2.316 1.262 -0.356", "Si 3.074 0.935 -1.875", "N -0.327 2.118 0.731", "Si -1.818 2.684 0.063", "N 1.585 0.850 2.348", "Si 2.371 -0.696 2.677", "O -2.608 -2.562 -0.273", "N -2.313 -0.559 -2.256", "O 0.026 -2.771 -1.115", "O -1.893 -1.199 1.972", "O 0.014 0.779 -1.498", "H 0.278 -1.359 -0.157", "H 2.952 1.577 0.373", "H 2.516 1.758 -2.982", "H 2.938 -0.488 -2.286", "H 4.516 1.254 -1.732", "H -0.093 2.515 1.638", "H -1.645 3.352 -1.254", "H -2.387 3.667 1.018", "H -2.807 1.591 -0.136", "H 2.189 1.661 2.511", "H 3.115 -1.155 1.485", "H 1.343 -1.677 3.083", "H 3.347 -0.549 3.790", "H -0.927 -2.883 -0.899", "H -3.336 -3.193 -0.174", "H -2.463 -2.148 0.617", "H -2.538 -1.286 -1.541", "H -2.186 -1.010 -3.169", "H -3.083 0.115 -2.322", "H 0.048 -2.584 -2.065", "H 0.765 0.983 2.946", "H -1.032 -0.960 1.544", "H -1.653 -1.741 2.739", "H -1.430 -0.061 -1.983", "H 0.117 1.546 -2.080"], "the products' complex": ["O 0.729 -0.523 -0.499", "Si -0.505 0.335 -1.172", "N -0.126 1.983 -1.425", "Si 0.901 2.666 -2.638", "N -0.797 -0.532 -2.617", "Si -0.024 -1.984 -3.165", "N 2.152 0.624 1.504", "Si 2.362 2.352 1.327", "O -1.415 1.184 2.470", "N -0.281 -2.583 1.199", "O -2.982 -2.054 0.309", "O -0.349 -1.082 3.581", "O -1.809 0.376 -0.156", "H 1.268 -0.075 0.231", "H -0.621 2.650 -0.831", "H 1.980 1.697 -2.953", "H 1.487 3.932 -2.135", "H 0.183 2.971 -3.906", "H -1.533 -0.173 -3.226", "H -0.155 -3.091 -2.183", "H 1.426 -1.790 -3.422", "H -0.682 -2.387 -4.433", "H 1.613 0.339 2.325", "H 3.257 2.948 2.355", "H 2.947 2.608 -0.008", "H 1.024 2.976 1.445", "H -0.677 -0.216 3.229", "H -1.551 0.956 1.521", "H 3.020 0.081 1.503", "H 0.221 -1.986 0.510", "H -0.844 1.967 2.461", "H 0.137 -3.517 1.241", "H -3.687 -2.061 0.976", "H -3.371 -2.472 -0.476", "H -0.236 -2.114 2.134", "H 0.492 -0.882 4.020", "H -2.282 -0.479 0.002", "H -1.272 -2.642 0.904"], "saddle 3": ["O 1.286 -0.051 -1.418", "Si 0.630 -0.550 0.016", "N 1.691 -1.423 1.024", "Si 1.841 -1.447 2.753", "N -0.612 0.299 0.788", "Si -0.660 1.666 1.858", "N -0.364 -1.925 -0.781", "Si -0.946 -3.263 0.315", "O -3.386 -0.749 0.256", "N 1.832 3.618 -0.889", "O -2.435 -0.674 -2.319", "O -0.678 1.314 -2.944", "O 1.871 1.477 0.753", "H 1.993 0.607 -1.324", "H 2.443 -1.912 0.531", "H 2.707 -0.358 3.276", "H 0.500 -1.306 3.362", "H 2.444 -2.744 3.144", "H -1.557 -0.080 0.632", "H -2.065 1.689 2.354", "H -0.417 2.971 1.201", "H 0.222 1.536 3.040", "H -1.158 -1.524 -1.336", "H -1.261 -2.669 1.624", "H -2.140 -3.840 -0.333", "H 0.155 -4.239 0.394", "H -4.008 -0.042 0.478", "H -3.223 -0.655 -0.709", "H 0.240 -2.350 -1.501", "H 1.775 4.518 -0.407", "H 2.624 3.680 -1.534", "H 0.990 3.539 -1.465", "H -1.884 0.080 -2.652", "H -2.769 -1.136 -3.102", "H -0.434 1.401 -3.878", "H 0.092 0.880 -2.517", "H 1.913 2.306 0.166", "H 2.749 1.356 1.141"]}, "run_times": ["search by a learned potential (OrbMol-v2) plus a model of solvation (38 atoms): 1,025 s on 32 vCPUs (Intel Xeon).", "convergence of saddles, with the descents to their ends, by B3LYP-D4 in C-PCM water, in PySCF, 5 runs (38 atoms): 1,120 to 1,846 s each on 16 vCPUs (AMD EPYC, Intel Xeon).", "relaxation of the lowest candidates by B3LYP-D4 in C-PCM water, in PySCF, 4 runs (38 atoms): 679 to 982 s each on 16 vCPUs (AMD EPYC).", "vibrations by B3LYP-D4 in C-PCM water, in PySCF, 7 runs (38 atoms): 1,119 to 1,977 s each on 32 vCPUs (AMD EPYC, Intel Xeon).", "def2-TZVPD single points in PySCF, in four functionals in SMD water, and in ωB97M-V also in C-PCM and a vacuum, 9 runs (38 atoms): 907 to 1,359 s each on 8 vCPUs (AMD EPYC, Intel Xeon).", "search by a learned potential (OrbMol-v2) plus a model of solvation, 3 runs (17 to 21 atoms): 182 to 461 s each on 16 vCPUs (AMD EPYC, Intel Xeon).", "relaxation of the lowest candidates by B3LYP-D4 in C-PCM water, in PySCF, 2 runs (17 to 21 atoms): 159 to 268 s each on 8 vCPUs (AMD EPYC, Intel Xeon).", "vibrations by B3LYP-D4 in C-PCM water, in PySCF, 2 runs (17 to 21 atoms): 153 to 590 s each on 16 vCPUs (AMD EPYC).", "relaxation of the lowest candidates by B3LYP-D4 in C-PCM water, in PySCF, 3 runs (3 to 17 atoms): 17 to 159 s each on 4 vCPUs (AMD EPYC).", "vibrations by B3LYP-D4 in C-PCM water, in PySCF, 3 runs (3 to 17 atoms): 7 to 412 s each on 4 vCPUs (AMD EPYC).", "search by a learned potential (OrbMol-v2) plus a model of solvation, 2 runs (3 to 7 atoms): 10 to 22 s each on 4 vCPUs (AMD EPYC).", "def2-TZVPD single points in PySCF, in four functionals in SMD water, and in ωB97M-V also in C-PCM and a vacuum, 5 runs (3 to 21 atoms): 18 to 279 s each on 4 vCPUs (AMD EPYC)."]}